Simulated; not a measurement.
{"formula": "WMoS4", "space_group": "P-3m1", "property": "point defect", "of": {"defect": "W on Mo's site"}, "method": {"name": "DD-RSH-CAM supercell at one k-point, with the atoms held where r²SCAN+rVV10 left them after a search in PBEsol, and corrected for its size", "program": "VASP 6.6.1, with our DFT code for the band gap and the permittivities, and pydefect 0.10.1 for the correction", "known_error": "This sort of defect wasn't checked systematically, but donors' levels deeper than 0.1 eV were 0.4 eV from measured ones on average, and anion vacancies' 0.2 eV."}, "notes": ["Charges from +2 to −2 were calculated, in a supercell of 108 atoms whose images lie 9.5 Å apart. There, at one mean-value k-point, away from Γ, VASP relaxed 13 defect structures with PBEsol, and then, with r²SCAN+rVV10, the best at each charge that the defect held. A relaxation stops, often at its first step in the second functional, once it is predicted to gain under 4 meV more in the first or 8 meV in the second, and that gain is counted. One that runs out of steps may have up to 50 meV left. The size correction (after Kumagai and Oba) uses a static permittivity of 5.6 to 14.0 by axis.", "Where W has a partly filled d or f shell, its levels are less sure, since its structures and spins are r²SCAN's, and a hybrid too can misplace such a shell.", "An electron that might trap itself beside it wasn't sought. Only the nearest neighbours are listed, so longer bonds may be left out."], "caution": "The crystal's structure or ground state is in some doubt; see the notes after the results.", "structure": {"cell": {"a": 3.172, "c": 24.925}, "sites": [["W", "2d", "1/3", "2/3", 0.1253], ["Mo", "2d", "1/3", "2/3", 0.6247], ["S", "2d", "1/3", "2/3", 0.3128], ["S", "2d", "1/3", "2/3", 0.4377], ["S", "2d", "1/3", "2/3", 0.8121], ["S", "2d", "1/3", "2/3", 0.9374]], "relaxed_in": "r²SCAN+rVV10", "starting_structure": "a calculated one from the Alexandria database"}, "values": {"host_band_gap_eV": 1.41, "stable_charges": [0], "transition_levels": []}, "ground_state": {"method": "r²SCAN+rVV10", "program": "our DFT code", "energy_above_hull_meV_per_atom": 0, "magnetic_order": "none"}, "notes_on_the_results": {"notes": ["VASP then ran DD-RSH-CAM on one of the defect's structures and on the perfect cell, with the atoms held. Those are the states that were stable in r²SCAN or might become so, and the hybrid hasn't tested any other charge. The valence-band top is the perfect cell's highest level, moved by r²SCAN's step from its k-point to the true top, and the gap of 1.4 eV is DD-RSH-CAM's by our DFT code. These values leave out spin–orbit coupling, which narrows the ground state's gap by 0.02 eV. DD-RSH-CAM's share of exact exchange falls from 100% at short range to 9% at long range, which is the inverse of the crystal's electronic permittivity, and is half way between at 0.3 Å. Where a band edge is made of d levels whose shell isn't full, DD-RSH-CAM's gap can be far too wide: by 1 to 3 eV in the monoxides from MnO to NiO (Liu et al., 2020, J. Phys.: Condens. Matter 32, 015502). In our tests it is 0.7 eV too wide in TiO₂, whose shell is empty, and in LiCoO₂, whose cobalt has no moment, it is 6.5 eV where HSE06 gives 4.2.", "The defect is neutral at every Fermi level, with no level found in the gap. No positive state was found to be stable in the gap. No negative state was found to be stable in the gap.", "Counting from the valence-band top, the study from r²SCAN+rVV10's energies, in HSE06's gap of 1.3 eV, has no level in the gap.", "At a charge of 0, it has 6 S at 2.40 Å, where Mo had 6 S at 2.40 Å.", "The remaining notes are on the crystal's structure and ground state.", "The crystal's relaxation moved far from the starting structure.", "At its size, the gap in r²SCAN+rVV10 is typically 20 to 40% too narrow, by our tests, and can be under half the real one."]}, "run_times": {"this_property": ["Our DFT code, r²SCAN DFPT permittivity and Born charges with their ground state (12 atoms, 144 k-points, further k-points of its own for the field's response): 18 s on 16 vCPUs (AMD EPYC).", "Our DFT code, RPA@r²SCAN dielectric matrix at one q-point with its ground state (12 atoms, 9 k-points, 906 empty bands, 150 eV screening cutoff): 21 s on 16 vCPUs (AMD EPYC).", "Our DFT code, DD-RSH-CAM single point, 2 runs (12 atoms, 144 k-points): 1.9 to 2.2 min each on 16 vCPUs (AMD EPYC).", "Our DFT code, DD-RSH-CAM's screened stand-in single point with band energies (12 atoms, 144 k-points, bands at 1 k-point): 2.5 min on 16 vCPUs (AMD EPYC).", "Our DFT code, r²SCAN single point, 2 runs (12 atoms): 4 s (49 k-points) and 21 s (225 k-points) on 4 vCPUs.", "Our DFT code, r²SCAN single point with band energies (12 atoms, 144 k-points, bands at 122 k-points): 8 s on 16 vCPUs (AMD EPYC).", "Our DFT code, r²SCAN single point with band energies, 3 runs (12 atoms, 144 k-points): from 6 s (bands at 21 k-points) to 20 s (bands at 17 k-points) on 4 vCPUs, summing to 34 s.", "Our DFT code, HSE06 single point with band energies (12 atoms, 144 k-points, bands at 1 k-point): 1.9 min on 16 vCPUs (AMD EPYC).", "Our DFT code, HSE06 single point (12 atoms, 144 k-points): 61 s on 16 vCPUs (AMD EPYC).", "Our DFT code, r²SCAN DFPT Γ-point phonons, permittivity and Born charges with their ground state (12 atoms, 144 k-points, further k-points of its own for the field's response): 44 s on 16 vCPUs (AMD EPYC).", "pydefect, finite-size charge corrections, 12 runs: 2 to 3 s each on 4 vCPUs (Intel Xeon), summing to 32 s.", "Its runs, timed or not, include those on the perfect crystal, and the semilocal search for the defect's structures."]}}